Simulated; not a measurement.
{"title": "HF breaking the Si–O back bond of (*O)₃SiF, with a second HF as the proton's relay, on bare α-quartz SiO₂(0001), closed by siloxane bridges (after 1 HF)", "sort": "cleavage of a back bond", "process": "chemical etching, by neutral molecules or atoms in a vacuum, with no ions, light or solvent", "equation": "(*O)₃SiF + HF(g) + HF(g) → (*O)₂SiF₂ + *OH + HF(g)", "notation": "A star marks an atom that is bound to the rest of the solid, a dot a dangling bond, and (g) one molecule or atom in the gas.", "surface": "bare α-quartz SiO₂(0001), closed by siloxane bridges. The surface had already been through (*O)₄Si + HF(g) → (*O)₃SiF + *OH. Each earlier step gave the lowest such product that a search found, whatever its barrier.", "molecules": ["HF, hydrogen fluoride"], "series": [{"series": "A molecule breaks one of a surface atom's bonds (the etchant: HF; the surface: bare α-quartz SiO₂(0001), closed by siloxane bridges; the site: 1; the bond: to *O (a back bond); the atom's end groups: F; the atom's bonds to the solid: 3; the earlier steps: 1 × HF)", "what_changes": "the proton's relay", "here": "HF"}, {"series": "A molecule breaks one of a surface atom's bonds (the etchant: HF; the proton's relay: HF; the surface: bare α-quartz SiO₂(0001), closed by siloxane bridges; the site: 1; the atom's end groups at first: none; the kind of bond: one to the solid; the earlier steps' gas: HF)", "what_changes": "the number of earlier steps on that atom", "here": "1, (*O)₃SiF, bond to *O (a back bond)"}], "method": {"slab": "The slab was cut from the bulk crystal, with five planes of Si. Its lowest layers are held at the bulk's places, and their cut bonds are capped with OH. Its top was annealed with the learned potential PET-MAD-S 1.6, and r²SCAN+rVV10 then chose among several forms. For this record DFT relaxed all but the 56 held atoms of the slab's 128 (Si₃₅H₁₅O₇₇F), in a periodic cell of 12.88 by 12.88 Å at 120° (1.44 nm²) that is 25 Å high. The cell's sides and the held atoms' places were set beforehand, with our DFT code, another plane-wave PAW code.", "dft": "Plane-wave PAW DFT in VASP 6.6.1, with a cutoff of 500 eV, the Γ point alone, Gaussian smearing of 0.01 eV and a dipole correction. Each gas is one molecule in a box, at the same cutoff. The PAW datasets are VASP's F_GW_new, H_GW, O_GW_new and Si, whose projectors are applied in real space on slabs. Structures were converged on r²SCAN+rVV10's own forces, to 0.03 eV/Å unless a doubt says otherwise, by our optimiser, in which a learned potential only chooses the next point. Each energy is then a single point from a fresh start, with its total moment held at a whole number. Where a closed shell on a slab had orbitals that polarise easily, or a narrow gap, a start with opposed moments was tried too, and a triplet if that won, if the gap was narrow or, in r²SCAN+rVV10, if one atom had filled and empty levels close together. A molecule with a small gap was tried at other total moments. Other methods began from r²SCAN+rVV10's moments, and on a slab kept an open shell's total. The lowest state is given, and that search can miss a lower one. The values in HSE06-D3(BJ), rev-vdW-DF2 and RPBE are such single points on r²SCAN+rVV10's structures, and not those methods' own minima or saddles. RPBE has no dispersion term, so can put a state that dispersion binds, as it does a large adsorbed molecule, far too high. Short launches in RPBE start each run, seed its spins, and print the charges of r²SCAN+rVV10's orbitals, which they then hold still. Their energies and forces, of which VASP can warn, aren't used. HSE06's exact exchange is on VASP's coarser grid (PRECFOCK = Fast), which by an estimate puts about 1% of such cases off by 0.02 to 0.05 eV, or over 10% of a small value.", "search": "Paths were searched with the potential PET-MAD (PET-MAD-S 1.6, learned from r²SCAN without spin), with D3(BJ) added. From 3 choices of reacting atoms it relaxed 179 poses with the bonds half made, tried to climb from 26 of them to saddles, and drove the bonds from 16 other starts, and found 42 paths, repeats included. 5 of the lowest paths were then tried in DFT. The record gives one that runs downhill from the gas if there is one, and otherwise the lowest, preferring those without side reactions. Each saddle has a negative curvature in DFT, and was followed down on both sides. A lower path, or another reaction altogether, may exist. Any barrier between the gas and the path's start wasn't searched for in DFT. Beside those counts, a second search from 40 new starts, with another learned potential, offered DFT two further paths. The path that is given came from it. The lowest product was also sought by a second search, from new starts. Adsorbed forms were then sought again, by 236 relaxations on PET-MAD, this time also keeping those in which a proton passes to a base. DFT relaxed none of the new forms.", "clusters": "A value “on a cluster” is the slab's in HSE06-D3(BJ), plus the named method's less HSE06-D3(BJ)'s on H7F3O3Si2, which is cut from each structure around the reacting atoms, with H on its 5 cut bonds. A gas is its own cluster. Those runs are PySCF's, all-electron and scalar-relativistic (X2C), with density fitting and no counterpoise correction. The functionals are in x2c-TZVPPall with added diffuse functions, and the VV10 and rVV10 terms are evaluated on densities that were converged without them. CCSD(T) is on restricted Hartree–Fock orbitals in x2c-TZVPPall, with a frozen core, and without the empty natural orbitals that MP2 and HSE06 hardly fill. MP2 adds those orbitals and the step to x2c-QZVPPall with diffuse functions, without extrapolating. Whatever the cluster leaves out, such as most of a molecule's binding by dispersion, stays the hybrid's. As a test of the cut, the change from r²SCAN+rVV10 to HSE06-D3(BJ) in the barrier differs by 0.06 eV between cluster and slab, or 8% of that value. In six steps of deposition, ωB97M-V's values on a cluster lay a mean 0.07 eV (6%) from its values on the whole slab in our DFT code, mostly binding more, and 0.19 eV (25%) for one adsorption.", "zero_point_terms": "They are harmonic, from the vibrations of 10 atoms at and around the reacting bonds, with all the others held. DFT's are from central differences of 0.03 Å, which soften the turning of an X–H, so that a free H₂'s or HF's reads up to about 200i cm⁻¹. "}, "known_errors": ["Where 17 saddles from the same search were set against experiments, mostly for small molecules on silicon and metals, r²SCAN+rVV10's energy from the gas was off by 0.38 eV on average (70% of their mean size), and too low in 16. Against seven measured activation energies of eliminations from silanes, halodisilanes and germanes in the gas, r²SCAN+rVV10 with zero-point terms was off by 0.18 eV on average (8%), and missed our mark on the changes between like reactions (0.28 eV off, or about 100% of their mean size). On those molecules ωB97M-V (7%) and CCSD(T) (5%) met our marks. The highest step of one atom's removal didn't predict the measured activation energies of eight whole etches of Si and SiO₂, and missed our mark. Three of those, all by halogens or their atoms, had a stage for which no path to a stable product was found, and the other five were off by 0.8 eV on average (about 80%). These checks, and any counts of repeated searches, are from calculations in our DFT code, another code. The quickest 26 of 28 steps that were searched afresh in both codes had the same sort of outcome, though in one a search found only a part of the path. Their r²SCAN+rVV10 barriers and other energies differed by a mean 0.018 eV (under 2%), and by at most 0.05 eV but for two reaction energies (0.13 and 0.28 eV), whose searches probably found different products. The other 2 weren't compared.", "In a random 44 steps with a whole barrier, a harder search from another seed moved that by a mean 0.04 eV (3%), and lowered no highest saddle by over 0.05 eV, but in two it found only a barrier 0.3 or 0.5 eV (5 or 48%) higher. Of eight with a partial or stray path, it lowered one by 1.05 eV (75% of those barriers' mean). Of 11 with no barrier, it gave a saddle in one. ", "Energies are electronic ones, extrapolated to no smearing, with no zero-point, thermal or entropy terms and no spin–orbit coupling. They hold for this slab and coverage, and the slab's size wasn't varied for this case.", "A lower adsorbed form may still lie nearby. ", "A surface that earlier steps prepared may not be in its lowest form. "], "reacting_bonds": {"mechanism_searched": "The reacting Si atom gains F, and the O atom from which it parts gains H. The proton goes by way of a second HF, which takes it and gives up one of its own.", "site_and_mechanism": "by a relay", "bonds_to_form": ["Si64–F129", "F131–H130", "O83–H132"], "bonds_to_break": ["F129–H130", "F131–H132", "Si64–O83"]}, "outcome": "Two saddles were found on the path. The step's largest rise is from the adsorbed complex to the products apart.", "values": [{"quantity": "barrier", "definition": "The energy of saddle 1 less that of the adsorbed complex. It's the path's largest rise from a minimum to a later saddle. The path itself starts 0.13 eV above the latter, and no barrier between those two was calculated.", "eV": {"r²SCAN+rVV10": 0.75, "CCSD(T) on a cluster": 1.04, "HSE06-D3(BJ)": 0.88, "rev-vdW-DF2": 0.73, "RPBE": 0.96, "ωB97M-V on a cluster": 0.9}, "agreement": "The slab's 3 methods with dispersion span 0.15 eV, or 20% of r²SCAN+rVV10's value.", "zero_point_term_to_add_eV": {"r²SCAN+rVV10": -0.09}}, {"quantity": "saddle's energy from the gas", "definition": "The energy of saddle 1 less that of the reactants apart. It's negative where the saddle lies below the gas's level.", "eV": {"r²SCAN+rVV10": -0.03, "CCSD(T) on a cluster": 0.44, "HSE06-D3(BJ)": 0.23, "rev-vdW-DF2": 0.05, "RPBE": 0.76, "ωB97M-V on a cluster": 0.25}, "agreement": "The slab's 3 methods with dispersion lie on both sides of zero, and span 0.26 eV. CCSD(T) on a cluster has the opposite sign to r²SCAN+rVV10. ωB97M-V on a cluster has the opposite sign to r²SCAN+rVV10.", "zero_point_term_to_add_eV": {"r²SCAN+rVV10": 0.07}}, {"quantity": "reverse barrier", "definition": "The energy of saddle 1 less that of the path's end. It's the largest such rise on the way back from the path's end.", "eV": {"r²SCAN+rVV10": 0.21, "CCSD(T) on a cluster": 0.44, "HSE06-D3(BJ)": 0.26, "rev-vdW-DF2": 0.18, "RPBE": 0.39, "ωB97M-V on a cluster": 0.35}, "agreement": "The slab's 3 methods with dispersion span 0.08 eV, or 38% of r²SCAN+rVV10's value.", "zero_point_term_to_add_eV": {"r²SCAN+rVV10": -0.09}}, {"quantity": "largest rise", "definition": "Each method's own largest rise from one state to a later one, between the reactants and the products, among the states that it calculated. In r²SCAN+rVV10 it's from the adsorbed complex to the products apart. In r²SCAN+rVV10 its surface after the step lies 0.53 eV above the lowest product found, so a better way to the gas may need up to that much less.", "eV": {"r²SCAN+rVV10": 0.9, "CCSD(T) on a cluster": 1.04, "HSE06-D3(BJ)": 0.92, "rev-vdW-DF2": 0.86, "RPBE": 0.96, "ωB97M-V on a cluster": 0.9}, "agreement": "The slab's 3 methods with dispersion span 0.06 eV, or 7% of r²SCAN+rVV10's value.", "zero_point_term_to_add_eV": {"r²SCAN+rVV10": -0.08}}, {"quantity": "adsorption energy", "definition": "The energy of the adsorbed complex less that of the reactants apart. It's negative where the gas binds, before it reacts. Only places near the reacting sites were searched.", "eV": {"r²SCAN+rVV10": -0.78, "CCSD(T) on a cluster": -0.6, "HSE06-D3(BJ)": -0.65, "rev-vdW-DF2": -0.68, "RPBE": -0.2, "ωB97M-V on a cluster": -0.65}, "agreement": "The slab's 3 methods with dispersion agree on the sign, and span 0.13 eV, or 17% of r²SCAN+rVV10's value. RPBE, without dispersion, has the same sign as r²SCAN+rVV10.", "zero_point_term_to_add_eV": {"r²SCAN+rVV10": 0.16}}, {"quantity": "reaction energy", "definition": "The energy of the products apart less that of the reactants apart. It's negative where the step releases energy. The surface after was relaxed from this path's end, and may not be in its lowest form.", "eV": {"r²SCAN+rVV10": 0.12, "CCSD(T) on a cluster": 0.28, "HSE06-D3(BJ)": 0.27, "rev-vdW-DF2": 0.18, "RPBE": 0.44, "ωB97M-V on a cluster": 0.21}, "agreement": "The slab's 3 methods with dispersion agree on the sign, and span 0.15 eV, or 125% of r²SCAN+rVV10's value. RPBE, without dispersion, has the same sign as r²SCAN+rVV10.", "zero_point_term_to_add_eV": {"r²SCAN+rVV10": 0.08}}, {"quantity": "reaction energy to the lowest product found", "definition": "The same equation's energy, to the lowest product of a separate search over sites and conformers, which a learned potential proposed and DFT relaxed. No path to that product was calculated. This case's series take this value. Its route or site: by a relay. In it Si64 is bonded to F129, F127, O83 and O120; O71 is bonded to H132 and Si86; F129 is bonded to Si64; H132 is bonded to O71.", "eV": {"r²SCAN+rVV10": -0.41, "HSE06-D3(BJ)": -0.3, "rev-vdW-DF2": -0.34, "RPBE": -0.07}, "agreement": "The slab's 3 methods with dispersion agree on the sign, and span 0.11 eV, or 27% of r²SCAN+rVV10's value. RPBE, without dispersion, has the same sign as r²SCAN+rVV10."}, {"quantity": "reaction energy before anything leaves", "definition": "The energy of the path's end less that of the reactants apart.", "eV": {"r²SCAN+rVV10": -0.25, "CCSD(T) on a cluster": 0.0, "HSE06-D3(BJ)": -0.03, "rev-vdW-DF2": -0.13, "RPBE": 0.37, "ωB97M-V on a cluster": -0.09}, "agreement": "The slab's 3 methods with dispersion agree on the sign, and span 0.22 eV, or 88% of r²SCAN+rVV10's value. RPBE, without dispersion, has the opposite sign to r²SCAN+rVV10.", "zero_point_term_to_add_eV": {"r²SCAN+rVV10": 0.16}}, {"quantity": "desorption energy of what leaves", "definition": "The energy of the products apart less that of the path's end. It includes the surface's relaxation afterwards, and no barrier to it was searched for. In r²SCAN+rVV10 its surface after the step lies 0.53 eV above the lowest product found, so a better way to the gas may need up to that much less.", "eV": {"r²SCAN+rVV10": 0.37, "CCSD(T) on a cluster": 0.28, "HSE06-D3(BJ)": 0.3, "rev-vdW-DF2": 0.3, "RPBE": 0.07, "ωB97M-V on a cluster": 0.3}, "agreement": "The slab's 3 methods with dispersion agree on the sign, and span 0.07 eV, or 19% of r²SCAN+rVV10's value. RPBE, without dispersion, has the same sign as r²SCAN+rVV10.", "zero_point_term_to_add_eV": {"r²SCAN+rVV10": -0.08}}], "rate_constants": {"about": "log₁₀ of rates in s⁻¹ over one saddle at one site, by harmonic transition-state theory. Each takes its method's energies, and r²SCAN+rVV10's quantum vibrations of the atoms that the zero-point terms cover, with those under 50 cm⁻¹ raised to that. The spread is that of the methods with dispersion. It isn't the whole error, since tunnelling, other paths, anharmonic motion and the other atoms' entropy are left out. None is given where a barrier is too low for the theory, or from a molecule that the method binds by under 3kT. They haven't been checked against measurements, and aren't rates of growth or etching.", "tables": [{"of": "From the adsorbed complex over saddle 1. The molecule can desorb instead, so this doesn't rank gases by how readily they react. The products lie above this saddle, so the whole step can be far slower.", "rates": [{"celsius": 25, "log10_per_second": {"r²SCAN+rVV10": 0.5, "CCSD(T) on a cluster": -4.4, "HSE06-D3(BJ)": -1.7, "rev-vdW-DF2": 0.8, "RPBE": null, "ωB97M-V on a cluster": -2.1}, "spread_in_decades": 5.2}, {"celsius": 250, "log10_per_second": {"r²SCAN+rVV10": 5.0, "CCSD(T) on a cluster": 2.2, "HSE06-D3(BJ)": 3.7, "rev-vdW-DF2": 5.2, "RPBE": null, "ωB97M-V on a cluster": 3.5}, "spread_in_decades": 3.0}, {"celsius": 600, "log10_per_second": {"r²SCAN+rVV10": 7.3, "CCSD(T) on a cluster": 5.6, "HSE06-D3(BJ)": 6.6, "rev-vdW-DF2": 7.4, "RPBE": null, "ωB97M-V on a cluster": 6.4}, "spread_in_decades": 1.8}]}, {"of": "Backwards from the path's end over saddle 1. The molecule can desorb instead, so this doesn't rank gases by how readily they react.", "rates": [{"celsius": 25, "log10_per_second": {"r²SCAN+rVV10": 9.7, "CCSD(T) on a cluster": 5.9, "HSE06-D3(BJ)": 9.0, "rev-vdW-DF2": 10.4, "RPBE": null, "ωB97M-V on a cluster": 7.4}, "spread_in_decades": 4.5}, {"celsius": 250, "log10_per_second": {"r²SCAN+rVV10": 10.3, "CCSD(T) on a cluster": 8.1, "HSE06-D3(BJ)": 9.9, "rev-vdW-DF2": 10.7, "RPBE": null, "ωB97M-V on a cluster": 9.0}, "spread_in_decades": 2.6}, {"celsius": 600, "log10_per_second": {"r²SCAN+rVV10": 10.5, "CCSD(T) on a cluster": null, "HSE06-D3(BJ)": null, "rev-vdW-DF2": null, "RPBE": null, "ωB97M-V on a cluster": null}}]}]}, "states": {"about": "All of these are r²SCAN+rVV10's, unless a key names another method. An atom's number is its place in the cell, and a bonded neighbour is any atom within about 1.3 times the sum of the covalent radii, which at a saddle can be a mere contact. Energies count from the surface before the step, with any arriving gas far away. An imaginary wavenumber is from DFT's curvature along a direction that the optimiser's model gave, so its size is roughly a lower limit. Stiff vibrations are the harmonic ones above 1300 cm⁻¹, of the atoms around the reacting bonds alone. A slab's gap and edges are those of the whole thin slab at its k-points, surface states and underside included, so they aren't the material's own. Where a molecule has no bound empty level, its LUMO is a state of its box. The dipole is the whole cell's, and is positive where its positive end is on top. Bader's charges are from VASP's smooth valence density, in basins that critic2 found, and in tests lay up to 0.23 e from those of our DFT code (about 6% of Si's, and 10% of H's). ", "in_order": [{"state": "the surface before the step", "is": "a minimum", "lengths_Å": {"Si64–O83": 1.6}, "bonded_neighbours_Å": {"Si64": "F127 1.57, O83 1.60, O71 1.60, O120 1.61", "O83": "Si64 1.60, Si90 1.60"}, "bader_charges_e": {"Si64": 3.27, "O83": -1.62}, "gap_eV": {"r²SCAN+rVV10": 6.24, "HSE06-D3(BJ)": 7.43}, "band_edges_from_the_vacuum_eV": {"r²SCAN+rVV10": {"highest_filled": -8.63, "lowest_empty": -2.39}, "HSE06-D3(BJ)": {"highest_filled": -9.56, "lowest_empty": -2.13}}, "dipole_e_Å": -0.46, "angles_deg": {"Si64–O83–Si90": 137}}, {"state": "the first arriving gas", "is": "a molecule of HF", "lengths_Å": {"F129–H130": 0.92}, "stiff_vibrations_per_cm": [4055], "bonded_neighbours_Å": {"F129": "H130 0.92", "H130": "F129 0.92"}, "bader_charges_e": {"F129": -0.77, "H130": 0.77}, "homo_lumo_gap_eV": {"r²SCAN+rVV10": 9.72, "HSE06-D3(BJ)": 10.73}}, {"state": "the second arriving gas", "is": "a molecule of HF", "lengths_Å": {"F131–H132": 0.92}, "stiff_vibrations_per_cm": [4055], "bonded_neighbours_Å": {"F131": "H132 0.92", "H132": "F131 0.92"}, "bader_charges_e": {"F131": -0.77, "H132": 0.77}, "homo_lumo_gap_eV": {"r²SCAN+rVV10": 9.72, "HSE06-D3(BJ)": 10.73}}, {"state": "the adsorbed complex", "is": "a minimum off the path, the lowest that was found with the gas whole, which may lie at another site", "energy_eV": -0.78, "lengths_Å": {"F131–H130": 1.66, "F129–H130": 0.94, "F131–H132": 0.95, "H132–O82": 1.69, "F129–Si68": 2.99}, "stiff_vibrations_per_cm": [3486, 3702], "bonded_neighbours_Å": {"Si68": "O75 1.60, O80 1.61, O124 1.62, O59 1.63", "O82": "Si70 1.63, Si89 1.64", "F129": "H130 0.94", "H130": "F129 0.94", "F131": "H132 0.95", "H132": "F131 0.95"}, "bader_charges_e": {"Si68": 3.24, "O82": -1.62, "F129": -0.81, "H130": 0.79, "F131": -0.82, "H132": 0.81, "sum over the atoms from the gas": -0.03}, "gap_eV": {"r²SCAN+rVV10": 6.18, "HSE06-D3(BJ)": 7.37}, "dipole_e_Å": -0.81}, {"state": "the path's start", "is": "a minimum", "energy_eV": -0.65, "lengths_Å": {"Si64–F129": 3.43, "F131–H130": 1.71, "O83–H132": 1.81, "F129–H130": 0.94, "F131–H132": 0.94, "Si64–O83": 1.62}}, {"state": "saddle 1", "is": "a saddle", "energy_eV": -0.03, "lengths_Å": {"Si64–F129": 1.87, "F131–H130": 1.12, "O83–H132": 1.19, "F129–H130": 1.17, "F131–H132": 1.16, "Si64–O83": 1.71}, "angles_deg": {"H130–F129–Si64": 116, "O83–Si64–F129": 85, "F129–H130–F131": 157, "H132–F131–H130": 85, "F131–H132–O83": 162, "Si64–O83–H132": 116}, "imaginary_wavenumber_per_cm": 656, "stiff_vibrations_per_cm": [1413, 1700, 2082], "bonded_neighbours_Å": {"Si64": "F127 1.59, F129 1.87, O71 1.62, O120 1.69, O83 1.71", "O83": "H132 1.19, Si90 1.67, Si64 1.71", "F129": "H130 1.17, Si64 1.87", "H130": "F131 1.12, F129 1.17", "F131": "H130 1.12, H132 1.16", "H132": "F131 1.16, O83 1.19"}, "bader_charges_e": {"Si64": 3.28, "O83": -1.56, "F129": -0.81, "H130": 0.75, "F131": -0.74, "H132": 0.71}, "gap_eV": {"r²SCAN+rVV10": 6.19, "HSE06-D3(BJ)": 7.39}, "dipole_e_Å": -0.32}, {"state": "intermediate 1", "is": "a minimum", "energy_eV": -0.19, "lengths_Å": {"Si64–F129": 1.7, "F131–H130": 0.96, "O83–H132": 1.01, "F129–H130": 1.59, "F131–H132": 1.54, "Si64–O83": 1.78}}, {"state": "saddle 2", "is": "a saddle", "energy_eV": -0.07, "lengths_Å": {"Si64–F129": 1.65, "F131–H130": 0.94, "O83–H132": 0.99, "F129–H130": 1.7, "F131–H132": 1.67, "Si64–O83": 1.93}, "angles_deg": {"H130–F129–Si64": 135, "O83–Si64–F129": 80, "F129–H130–F131": 138, "H132–F131–H130": 85, "F131–H132–O83": 167, "Si64–O83–H132": 109}, "stiff_vibrations_per_cm": [1400, 3231, 3697], "bonded_neighbours_Å": {"Si64": "F127 1.61, F129 1.65, O71 1.61, O120 1.68, O83 1.93", "O83": "H132 0.99, Si90 1.67, Si64 1.93", "F129": "Si64 1.65", "H130": "F131 0.94", "F131": "H130 0.94", "H132": "O83 0.99"}, "bader_charges_e": {"Si64": 3.28, "O83": -1.52, "F129": -0.84, "H130": 0.81, "F131": -0.8, "H132": 0.7}, "gap_eV": {"r²SCAN+rVV10": 6.06, "HSE06-D3(BJ)": 7.26}, "dipole_e_Å": -0.36}, {"state": "the path's end", "is": "a minimum", "energy_eV": -0.25, "lengths_Å": {"Si64–F129": 1.59, "F131–H130": 0.93, "O83–H132": 0.97, "F129–H130": 1.8, "F131–H132": 1.84, "Si64–O83": 2.6}, "stiff_vibrations_per_cm": [3576, 3836], "bonded_neighbours_Å": {"Si64": "F127 1.58, F129 1.59, O71 1.59, O120 1.62", "O83": "H132 0.97, Si90 1.61", "F129": "Si64 1.59", "H130": "F131 0.93", "F131": "H130 0.93", "H132": "O83 0.97"}, "bader_charges_e": {"Si64": 3.27, "O83": -1.48, "F129": -0.84, "H130": 0.78, "F131": -0.78, "H132": 0.69}, "gap_eV": {"r²SCAN+rVV10": 6.18, "HSE06-D3(BJ)": 7.37}, "dipole_e_Å": -0.32}, {"state": "the surface after the step", "is": "a minimum", "lengths_Å": {"Si64–F129": 1.57, "O83–H132": 0.96, "Si64–O83": 2.62}, "stiff_vibrations_per_cm": [3793], "bonded_neighbours_Å": {"Si64": "F129 1.57, F127 1.58, O71 1.60, O120 1.63", "O83": "H132 0.96, Si90 1.61", "F129": "Si64 1.57", "H132": "O83 0.96"}, "bader_charges_e": {"Si64": 3.27, "O83": -1.45, "F129": -0.83, "H132": 0.66}, "gap_eV": {"r²SCAN+rVV10": 6.17, "HSE06-D3(BJ)": 7.37}, "band_edges_from_the_vacuum_eV": {"r²SCAN+rVV10": {"highest_filled": -8.55, "lowest_empty": -2.38}, "HSE06-D3(BJ)": {"highest_filled": -9.48, "lowest_empty": -2.11}}, "dipole_e_Å": -0.43}, {"state": "the leaving gas", "is": "a molecule of HF", "lengths_Å": {"F131–H130": 0.92}, "stiff_vibrations_per_cm": [4053], "bonded_neighbours_Å": {"H130": "F131 0.92", "F131": "H130 0.92"}, "bader_charges_e": {"H130": 0.77, "F131": -0.77}, "homo_lumo_gap_eV": {"r²SCAN+rVV10": 9.72, "HSE06-D3(BJ)": 10.73}}]}, "structures": {"about": "Positions in Å of the reacting groups and the atoms that hold them, with the vacuum along +z. The minima and saddles are r²SCAN+rVV10's. The slab is periodic in its plane, so two bonded atoms may be printed a cell apart.", "the path's start": "Si64 -1.20 3.48 14.58; O71 -0.29 4.63 13.93; O83 -2.77 3.78 14.29; Si90 -3.91 3.06 13.39; O120 -0.83 2.05 13.94; F127 -1.01 3.42 16.13; F129 -0.87 6.32 16.49; H130 -1.79 6.13 16.53; F131 -3.38 5.58 16.24; H132 -3.33 5.02 15.49", "saddle 1": "Si64 -1.02 3.55 14.78; O71 -0.33 4.58 13.74; O83 -2.73 3.57 14.68; Si90 -3.74 2.95 13.50; O120 -0.91 2.18 13.79; F127 -0.28 2.89 16.02; F129 -1.25 4.98 15.97; H130 -2.35 5.26 16.22; F131 -3.47 5.17 16.19; H132 -3.28 4.34 15.40", "saddle 2": "Si64 -0.87 3.52 14.95; O71 -0.25 4.67 14.00; O83 -2.70 3.73 14.37; Si90 -3.83 3.00 13.39; O120 -0.88 2.17 13.95; F127 0.30 2.95 15.90; F129 -1.51 4.27 16.27; H130 -2.89 5.24 16.55; F131 -3.70 5.44 16.12; H132 -3.14 4.43 14.92", "the path's end": "Si64 -0.53 3.45 15.11; O71 -0.24 4.73 14.21; O83 -2.81 4.02 13.99; Si90 -3.95 3.13 13.28; O120 -0.69 2.15 14.16; F127 0.71 3.27 16.07; F129 -1.67 3.57 16.20; H130 -2.95 4.77 16.61; F131 -3.56 5.38 16.25; H132 -3.15 4.71 14.59"}, "notes_on_the_results": {"doubts": ["Its highest filled level lies at its back."]}, "run_times": ["search for the lowest product with the learned potential PET-MAD and D3(BJ), 3 runs (128 to 132 atoms): 300 to 790 s each on 16 vCPUs (AMD EPYC, Intel Xeon).", "relaxations with the learned potential PET-MAD and D3(BJ), 2 runs (128 atoms): 49 to 344 s each on 8 vCPUs (AMD EPYC).", "search for the step's paths with the learned potential PET-MAD and D3(BJ) (132 atoms): 2,078 s on 16 vCPUs (Intel Xeon).", "starts for a second search with the learned potential PET-MAD and D3(BJ) (132 atoms): 574 s on 8 vCPUs (AMD EPYC).", "searches for saddles and their ends with a learned potential, and not DFT (132 atoms): 53 s on one shared H100.", "single points on a second search's paths with the learned potential PET-MAD and D3(BJ) (132 atoms): 184 s on 4 vCPUs (AMD EPYC).", "first guesses at the step's saddles with the learned potential PET-MAD and D3(BJ) (130 atoms): 462 s on 16 vCPUs (AMD EPYC).", "relaxations with a learned potential, and not DFT (130 atoms): 24 s on one shared H100.", "checks of the proposed structures with the learned potential PET-MAD and D3(BJ) (130 atoms): 18 s on 8 vCPUs (Intel Xeon).", "search for adsorbed complexes with the learned potential PET-MAD and D3(BJ), 2 runs (132 atoms): 513 to 550 s each on 16 vCPUs (AMD EPYC).", "single points of a molecule or a capped cluster in HSE06-D3(BJ), ωB97M-V, r²SCAN+rVV10, in a triple-zeta basis, in PySCF, 8 runs (2 to 15 atoms): 6 to 101 s each on 8 vCPUs (AMD EPYC, Intel Xeon).", "CCSD(T) of a molecule or a capped cluster in a triple-zeta basis, with MP2 in a quadruple-zeta one, in PySCF, 3 runs (2 to 11 atoms): 5 to 82 s each on 8 vCPUs (AMD EPYC, Intel Xeon).", "CCSD(T) of a molecule or a capped cluster in a triple-zeta basis, with MP2 in a quadruple-zeta one, in PySCF, 5 runs (13 to 15 atoms): 135 to 358 s each on 16 vCPUs (AMD EPYC)."]}